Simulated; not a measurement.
{"formula": "LaIn3", "space_group": "Pm-3m", "property": "the elastic constants, and the bulk, shear and Young's moduli, in HSE06+D3", "method": {"name": "small strains in HSE06, starting from the crystal as relaxed in HSE06+D3", "program": "dft", "run_in": "HSE06+D3", "as_run": ["The DFT code strained the relaxed crystal in HSE06+D3. Its stresses are corrected for a coarse k-mesh by runs of r²SCAN+rVV10. r²SCAN+rVV10 has next to no gap there, so a second coarse mesh checks that correction."], "in_general": "The crystal is relaxed in HSE06, with D3 dispersion if its ground state is in HSE06+D3 or has layers, chains or molecules, and strained slightly along each independent direction, in its magnetic order. Each cell's atoms are relaxed on a coarse k-mesh, and r²SCAN's change of stress on a fine one corrects for that, except in magnetic, correlated or nearly gapless insulators. The moduli are Hill's means at 0 K. The DFT code relaxes the crystal and each strained cell's atoms, and gives the stresses. Our own scripts combine them and fit the constants.", "caveats": ["Those differ slightly, which adds to the error of any difference between the runs, and can by itself fail a check."]}, "notes": ["The DFT code strained the relaxed crystal in HSE06+D3. Its stresses are corrected for a coarse k-mesh by runs of r²SCAN+rVV10. r²SCAN+rVV10 has next to no gap there, so a second coarse mesh checks that correction."], "values": {"bulk_modulus_in_HSE06+D3_in_GPa": 63, "shear_modulus_in_HSE06+D3_in_GPa": 37, "Young's_modulus_in_HSE06+D3_in_GPa": 94}, "structure": {"cell": {"a": 4.666}, "sites": [["La", "1a", 0, 0, 0], ["In", "3c", 0, 0.5, 0.5]], "relaxed_in": "HSE06+D3", "starting_structure": "a calculated one from the Materials Project"}, "notes_on_the_results": {"notes": ["Elastic constants in GPa (atoms relaxed under strains of about 2%): C₁₁ = 108, C₁₂ = 40.8, C₄₄ = 40.1.", "A polycrystal, by Hill's mean: bulk modulus 63.2 GPa, shear modulus 37.3 GPa, Young's modulus 93.5 GPa, Poisson's ratio 0.25.", "With 500 k-points on the coarse mesh in place of 256, the bulk and shear moduli are 62.8 and 37.2 GPa, and single strains' stiffnesses move by up to 2%.", "Held at HSE06+D3's lattice and not its own, and with its atoms relaxed, r²SCAN+rVV10 gives a bulk modulus of 71.1 GPa and a shear modulus of 36.8 GPa."], "on_the_method": {"caveats": ["With 500 k-points on the coarse mesh in place of 256, the bulk and shear moduli are 62.8 and 37.2 GPa, and single strains' stiffnesses move by up to 2%."]}}, "run_times": {"this_calculation": ["r²SCAN+rVV10 relaxation in a fixed cell for the elastic constants, 3 runs (4 atoms, 16×16×16 k-mesh, 1 step): 7 to 45 s each on 16 vCPUs, summing to 82 s.", "HSE06+D3 relaxation in a fixed cell for the elastic constants, 2 runs (4 atoms, 256 k-points, 1 step): 46 s each on 16 vCPUs.", "r²SCAN+rVV10 single point for the elastic constants, 4 runs (4 atoms): from 8 s (256 k-points) to 10 s (500 k-points) on 4 vCPUs (Intel Xeon), summing to 36 s.", "r²SCAN+rVV10 single point for the elastic constants, 2 runs (4 atoms, 16×16×16 k-mesh): 9 to 12 s each on 16 vCPUs (AMD EPYC).", "HSE06+D3 single point for the elastic constants, 2 runs (4 atoms, 500 k-points): 52 to 53 s each on 16 vCPUs (AMD EPYC).", "Together these used 82 vCPU-minutes."]}}